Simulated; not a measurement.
{"material": "amorphous Ta₇₁Hf₂₉ oxide", "family": "optical oxide films and glasses", "design": {"base": "Ta", "second": "Hf", "second_percent": 29, "third": null, "third_percent": 0, "fourth": null, "fourth_percent": 0}, "nominal_atomic_percent": {"Hf": 8.64, "O": 70.19, "Ta": 21.16}, "method": "One cell of this glass, which learned potentials quenched from the melt and DFT then relaxed. One cell's values scatter about the glass's. Springs kept the hot anions from pairing. So fast a quench leaves more disorder than a real glass has, and the composition may really crystallise or unmix. VASP then calculated the cells in r²SCAN+rVV10 at one k-point, without spin. A learned potential proposes how the ions follow a strain or a field, and directions in which it slides are pinned. That can leave one cell's modulus a fifth too high. The moduli are Voigt's averages, an upper bound. Neighbours are counted within 1.32 times the cation's usual distance to its three nearest anions, and their means are over the cations. The mean bond length averages each kind of bond's median. The formation energy is from the elements' crystals and molecules, with no correction. The electrons' responses are plain r²SCAN's. The spectrum is of independent electrons on a finer mesh, with the empty bands raised by HSE06's shift. Tauc's line is fitted where α is 30,000 to 200,000 per cm, and no gap is given where it ends well below the cells' lowest transitions. The index is at 633 nm, from ε∞ in a finite field, with that spectrum's dispersion.", "check_against_measurements": {"summary": "Against measurements on dense films and bulk glasses of oxides and oxynitrides, this method's mean error, and its root-mean-square error in a change, were: density 1% low and 5% (45 cases); Young's modulus 18% low and 21% (29 cases); index 1% high and 3% (34 cases); dielectric constant κ 3% low and 37% (76 cases); Tauc gap 13% low and 23% (31 cases, and 1 with no value). Over amorphous materials of all sorts, they were 1% high and 2% for 50 bond lengths, and 1% high and 13% for 53 coordination numbers. No formation energy or thermal conductivity was compared.", "properties": {"density": {"bar": "met", "least_change_taken_as_resolved": "12%"}, "Young's modulus": {"bar": "missed, with an error in a change of 21% (23% among films), against a bar of 11% and 64% for predicting no change", "least_change_taken_as_resolved": "26%"}, "refractive index": {"bar": "missed, with an error in a change of 4.1% among films, against a bar of 3.5% and 19% for predicting no change", "least_change_taken_as_resolved": "7%"}, "dielectric constant κ": {"bar": "missed, with an error in a change of 37% (45% among films), against a bar of 15% and 90% for predicting no change", "least_change_taken_as_resolved": "57%"}, "Tauc gap": {"bar": "missed, with an error in a change of 23%, against a bar of 9% and 39% for predicting no change", "least_change_taken_as_resolved": "26%"}, "mean bond length": {"bar": "missed, with an error in a change of 2.7% among films, against a bar of 2% and 22% for predicting no change", "least_change_taken_as_resolved": "4%"}, "mean coordination number": {"bar": "missed, with an error in a change of 13% (15% among films), against a bar of 10% and 69% for predicting no change", "least_change_taken_as_resolved": "17%"}}}, "atoms_in_the_cell": {"Hf": 9, "O": 73, "Ta": 22}, "density_g_per_cm3": 8.003, "youngs_modulus_gpa": 98.181, "mean_coordination": 5.806, "mean_bond_length_angstrom": 1.998, "formation_energy_ev_per_atom": -3.198, "bulk_modulus_gpa": 74.138, "shear_modulus_gpa": 38.373, "failures": [], "structure_from_the_learned_potential": {"cubic_cell_side_angstrom": 11.36, "positions_angstrom": {"Hf": [[0.17, 11.046, 6.637], [7.971, 4.107, 0.341], [5.389, 0.066, 4.259], [5.188, 9.526, 10.156], [2.355, 2.014, 7.611], [4.571, 4.541, 0.307], [2.584, 7.33, 0.212], [5.636, 6.641, 5.098], [5.305, 1.866, 9.921]], "O": [[6.496, 9.507, 8.223], [9.783, 9.108, 0.68], [2.011, 6.619, 7.081], [6.516, 10.673, 2.754], [2.149, 4.158, 4.005], [5.81, 8.68, 5.333], [8.936, 10.485, 9.601], [1.537, 1.918, 1.716], [7.198, 0.452, 5.309], [8.625, 4.179, 9.694], [11.231, 5.466, 9.445], [3.928, 5.519, 5.183], [0.347, 9.894, 10.242], [9.679, 5.045, 4.683], [10.238, 0.325, 5.019], [5.125, 7.054, 7.144], [8.022, 4.649, 2.334], [10.942, 5.841, 2.545], [7.511, 6.577, 9.336], [3.651, 9.175, 0.085], [2.435, 8.288, 2.026], [1.04, 10.525, 2.341], [6.511, 5.607, 0.495], [2.088, 4.166, 8.039], [10.433, 0.605, 2.478], [5.128, 7.514, 9.846], [0.45, 4.531, 5.893], [4.15, 3.998, 2.235], [4.76, 1.921, 4.061], [0.639, 9.802, 5.063], [5.585, 7.147, 3.149], [3.29, 3.213, 6.064], [0.511, 7.273, 0.485], [0.818, 9.068, 7.49], [10.786, 7.419, 5.915], [9.583, 10.326, 7.116], [11.191, 0.915, 11.289], [2.118, 7.854, 9.708], [1.088, 1.347, 6.21], [5.942, 4.453, 4.236], [6.901, 2.23, 8.734], [4.041, 1.555, 8.472], [8.231, 7.89, 6.764], [6.348, 8.95, 0.546], [10.888, 8.445, 2.961], [6.685, 4.769, 7.626], [2.562, 5.267, 10.929], [5.591, 0.065, 10.516], [2.534, 11.306, 0.087], [3.604, 2.63, 11.113], [9.324, 6.048, 0.112], [9.64, 7.949, 9.012], [9.286, 2.757, 0.865], [7.584, 6.108, 5.056], [3.777, 9.681, 8.6], [8.59, 2.46, 3.813], [4.871, 4.742, 9.615], [3.136, 8.717, 5.968], [8.037, 7.735, 1.956], [6.215, 3.15, 0.046], [1.444, 6.551, 4.531], [1.42, 2.369, 9.463], [9.33, 5.327, 7.593], [3.883, 10.67, 3.043], [8.989, 9.99, 3.31], [11.096, 3.229, 3.175], [0.533, 3.486, 0.065], [7.766, 3.278, 5.921], [4.333, 6.538, 0.904], [1.551, 0.023, 8.249], [9.245, 1.956, 7.243], [8.505, 11.234, 0.73], [4.68, 10.96, 6.094]], "Ta": [[2.758, 10.074, 1.717], [0.313, 4.802, 3.964], [7.998, 3.424, 7.909], [1.763, 9.552, 9.019], [4.788, 9.265, 6.801], [10.883, 2.158, 1.616], [7.865, 9.859, 1.811], [1.393, 7.892, 5.824], [1.926, 1.676, 11.292], [10.876, 10.322, 3.496], [8.707, 1.457, 5.446], [10.376, 7.317, 1.506], [6.205, 7.218, 1.424], [8.479, 9.26, 8.101], [7.902, 4.251, 4.112], [9.373, 6.146, 9.567], [10.109, 10.672, 11.009], [1.257, 4.347, 9.903], [5.754, 6.135, 8.731], [2.279, 4.909, 6.194], [4.131, 3.7, 4.059], [9.257, 6.438, 6.1]]}}, "structure_relaxed_by_dft": {"cubic_cell_side_angstrom": 11.191, "positions_angstrom": {"Hf": [[0.056, 10.865, 6.492], [7.77, 4.151, 0.294], [5.315, 10.986, 4.429], [5.28, 9.317, 10.157], [2.628, 2.101, 7.501], [4.319, 4.293, 0.245], [1.721, 6.728, 0.57], [5.508, 6.819, 4.952], [5.506, 1.808, 9.691]], "O": [[6.369, 9.34, 8.247], [9.54, 9.024, 0.704], [1.975, 6.55, 7.07], [6.256, 10.296, 2.773], [2.168, 4.208, 3.737], [5.692, 8.844, 5.269], [8.695, 10.459, 9.457], [1.485, 1.94, 1.185], [7.113, 0.444, 5.315], [8.738, 4.264, 9.583], [11.085, 5.523, 8.871], [3.991, 5.475, 5.047], [0.109, 9.778, 10.147], [9.599, 5.291, 4.355], [10.311, 0.506, 4.8], [5.163, 7.021, 7.1], [8.015, 4.582, 2.237], [0.167, 5.972, 2.123], [7.51, 6.532, 9.203], [4.291, 8.876, 0.765], [2.085, 8.024, 2.034], [1.254, 10.547, 2.488], [6.096, 5.466, 0.64], [2.134, 4.145, 7.804], [10.331, 0.434, 1.839], [5.138, 7.237, 10.045], [0.471, 4.406, 5.618], [4.014, 3.576, 2.093], [4.584, 1.633, 4.038], [0.59, 9.64, 5.002], [5.434, 7.187, 2.978], [3.203, 3.179, 5.8], [10.938, 6.987, 11.031], [0.992, 9.247, 7.539], [10.639, 7.433, 6.038], [9.282, 10.361, 6.893], [10.975, 1.034, 10.688], [2.157, 7.936, 10.292], [1.384, 1.027, 6.437], [5.929, 4.047, 3.986], [7.276, 2.085, 8.77], [4.434, 1.807, 8.079], [8.013, 7.918, 6.554], [6.694, 8.557, 0.4], [10.772, 8.422, 2.873], [6.614, 4.532, 7.716], [2.283, 4.937, 10.767], [5.509, 0.026, 10.402], [2.551, 10.649, 0.115], [3.619, 2.302, 10.723], [8.81, 6.015, 0.261], [9.534, 7.986, 8.805], [8.896, 2.572, 0.709], [7.315, 5.968, 4.993], [3.774, 9.289, 8.695], [8.541, 2.402, 3.726], [4.685, 4.685, 9.444], [3.141, 8.578, 5.932], [8.197, 7.627, 2.351], [6.072, 3.103, 11.17], [1.46, 6.522, 4.554], [1.378, 2.381, 9.211], [9.133, 5.323, 7.354], [3.758, 10.126, 3.419], [8.861, 10.062, 3.315], [10.904, 3.29, 2.795], [11.142, 3.682, 11.009], [7.828, 3.274, 5.861], [3.724, 6.213, 0.999], [2.144, 0.172, 8.964], [9.424, 1.98, 7.09], [8.068, 11.037, 0.728], [4.515, 10.903, 6.335]], "Ta": [[2.838, 9.699, 1.894], [0.378, 4.795, 3.687], [8.157, 3.422, 7.854], [1.742, 9.509, 9.3], [4.665, 9.177, 6.924], [10.672, 2.253, 1.185], [7.684, 9.594, 1.878], [1.355, 7.875, 5.845], [2.034, 1.238, 10.753], [10.758, 10.293, 3.34], [8.641, 1.45, 5.375], [9.884, 7.304, 1.563], [5.404, 7.165, 1.114], [8.326, 9.207, 7.984], [7.827, 4.193, 3.999], [9.447, 6.248, 9.624], [9.758, 10.735, 10.965], [1.034, 4.237, 9.573], [5.751, 6.021, 8.657], [2.256, 4.953, 5.982], [4.126, 3.438, 3.941], [9.068, 6.465, 5.936]]}}, "run_times": ["melt and quench on the learned potential PET-MAD-S 1.6 (with VASP's single points, to correct its pressure), 6 runs (104 atoms): 3,588 to 7,774 s each on 4 vCPUs (AMD EPYC, Intel Xeon).", "r²SCAN+rVV10 relaxation in VASP, 6 runs (104 atoms): 629 to 4,258 s each on 16 vCPUs (AMD EPYC).", "r²SCAN response to a field in VASP, 4 runs (104 atoms): 1,179 to 2,718 s each on 16 vCPUs (AMD EPYC, Intel Xeon).", "r²SCAN+rVV10 force constants in VASP, 4 runs (104 atoms): 636 to 1,041 s each on 16 vCPUs (AMD EPYC, Intel Xeon).", "r²SCAN+rVV10 elastic constants in VASP, 6 runs (104 atoms): 995 to 1,721 s each on 16 vCPUs (AMD EPYC).", "HSE06 levels in VASP, 4 runs (104 atoms): 279 to 391 s each on 16 vCPUs (AMD EPYC, Intel Xeon).", "r²SCAN optical spectrum in VASP, 4 runs (104 atoms): 546 to 1,014 s each on 16 vCPUs (AMD EPYC)."]}